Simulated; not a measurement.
{"formula": "Cd2B2O5", "space_group": "P-1", "property": "Seebeck coefficient against doping and temperature", "of": {"carriers": "electrons"}, "method": {"name": "Boltzmann equation at a constant relaxation time, on r²SCAN's bands with spin–orbit coupling", "program": "The DFT code and BoltzTraP2 26.3.1", "known_error": "In our only tests with gaps over 1 eV in r²SCAN, on three oxides and TiCoSb, whose gaps reach 2.2 eV, it fell short of all 14 measured coefficients, typically by a third. Our checks add no k-points between the lines that a note describes, so a value can occasionally be off by several times what they show, above all where many bands cross near an edge, as in a supercell."}, "notes": ["Each mass is that of one parabolic band with as many electrons and the same conductivity or Seebeck coefficient.", "The values without an axis are for grains of all orientations side by side. In so low a symmetry the axes are the conductivity's principal ones, which are found anew at each doping and temperature.", "While one sign of carrier conducts, the coefficient depends on how the relaxation time changes with energy, and not on its length. The second set of values has scattering in proportion to the density of states, which in doped crystals missed measurements by more, nearly always falling short, and sometimes had the wrong sign.", "The highest power factor is sought among the dopings of 10¹⁷ to 10²¹ per cm³ that give the coefficient the carriers' own sign, and leave the Fermi level within 0.5 eV of the gap.", "Doping only moves the Fermi level in the static crystal's bands, which is crude at 10²¹ per cm³. Phonon drag and polarons are left out, and whether the crystal can be so doped or so heated isn't calculated.", "The remaining notes are on the crystal's structure and ground state.", "The gap in r²SCAN is typically 20 to 30% too narrow, by our tests."], "caution": "Some of these results are doubtful; see the notes after them.", "values": {"net_doping_per_cm3": [1e+18, 1e+19, 1e+20, 1e+21], "seebeck_coefficient_microvolt_per_K": {"300 K": [-387, -198, -61, null], "600 K": [-478, -283, -113, null], "900 K": [-531, -334, -153, null]}, "seebeck_coefficient_with_scattering_by_density_of_states_microvolt_per_K": {"300 K": [-343, -158, -39, null], "600 K": [-430, -237, -78, null], "900 K": [-482, -286, -111, null]}, "seebeck_coefficient_by_axis_microvolt_per_K": {"best conducting": {"300 K": [-388, -198, -61, null], "600 K": [-478, -283, -114, null], "900 K": [-532, -336, -154, null]}, "second": {"300 K": [-387, -198, -61, null], "600 K": [-477, -282, -112, null], "900 K": [-530, -333, -151, null]}, "third": {"300 K": [-387, -198, -61, null], "600 K": [-477, -282, -113, null], "900 K": [-531, -334, -153, null]}}, "conductivity_over_relaxation_time_1e18_per_ohm_m_s": {"300 K": [0.063, 0.63, 6.0, null], "600 K": [0.062, 0.61, 5.9, null], "900 K": [0.06, 0.6, 5.8, null]}, "conductivity_over_relaxation_time_by_axis_1e18_per_ohm_m_s": {"best conducting": {"300 K": [0.067, 0.67, 6.4, null], "600 K": [0.065, 0.65, 6.3, null], "900 K": [0.064, 0.64, 6.2, null]}, "second": {"300 K": [0.064, 0.63, 6.0, null], "600 K": [0.062, 0.62, 5.9, null], "900 K": [0.06, 0.6, 5.8, null]}, "third": {"300 K": [0.059, 0.59, 5.6, null], "600 K": [0.057, 0.57, 5.5, null], "900 K": [0.056, 0.56, 5.4, null]}}, "fermi_level_above_the_conduction_band_bottom_eV": {"300 K": [-0.05, 0.02, 0.17, null], "600 K": [-0.16, -0.03, 0.16, null], "900 K": [-0.29, -0.1, 0.13, null]}, "conductivity_mass_in_electron_masses": {"300 K": [0.45, 0.45, 0.47, null], "600 K": [0.46, 0.46, 0.48, null], "900 K": [0.47, 0.47, 0.49, null]}, "seebeck_mass_in_electron_masses": {"300 K": [0.44, 0.44, 0.45, null], "600 K": [0.44, 0.44, 0.45, null], "900 K": [0.45, 0.45, 0.45, null]}, "highest_power_factor_over_relaxation_time_1e10_W_per_m_K2_s": {"300 K": 2.8, "600 K": 7.6, "900 K": 14}, "doping_at_that_power_factor_per_cm3": {"300 K": 3e+19, "600 K": 7e+19, "900 K": 1e+20}, "seebeck_coefficient_at_that_power_factor_microvolt_per_K": {"300 K": -132, "600 K": -134, "900 K": -138}, "gap_of_these_bands_eV": 3.17}, "structure": {"cell": {"a": 3.45, "b": 6.372, "c": 9.965, "alpha": 105.72, "beta": 90.78, "gamma": 91.82}, "sites": [["Cd", "2i", 0.2257, 0.3473, 0.0924], ["Cd", "2i", 0.2495, 0.7764, 0.6255], ["B", "2i", 0.3227, 0.8745, 0.1813], ["B", "2i", 0.3284, 0.3274, 0.656], ["O", "2i", 0.2007, 0.0802, 0.1981], ["O", "2i", 0.2569, 0.2922, 0.5177], ["O", "2i", 0.2713, 0.705, 0.0645], ["O", "2i", 0.2737, 0.524, 0.7495], ["O", "2i", 0.4767, 0.1527, 0.6999]], "relaxed_in": "r²SCAN", "starting_structure": "a measured one from the Crystallography Open Database"}, "ground_state": {"method": "r²SCAN", "program": "dft", "energy_above_hull_meV_per_atom": 0, "magnetic_order": "none"}, "notes_on_the_results": {"notes": ["The bands have a gap of 3.17 eV, against a gap of 3.17 eV without spin–orbit coupling.", "Within 0.3 eV of their bottom, the conduction bands have minima at Γ (one valley).", "The sums count the calculated bands' states within 1.2 eV of the band edges, with BoltzTraP2's limit on the Fermi function's argument (fd._FD_XMAX) set to 60. For the second set, our script finds the mean squared velocity at each energy in bins of 0.005 meV, on up to eight randomly shifted k-meshes.", "BoltzTraP2 interpolated the bands from 1,106 k-points that symmetry leaves distinct, and misses further points near the edges by about 1 meV. The crystal's lattice planes lie up to 9.6 Å apart, so each k-point near a band edge was put on a line of 12 across the zone, at right angles to those planes. As a check, the sums were repeated with lines of half as many, and with a Fourier series that is smoother from one line to the next, each time with other random shifts. That changes the given tables of Seebeck coefficients and conductivities by 2% or less, with a coefficient's size taken as at least 86 μV/K and at most 500.", "A null Seebeck coefficient at one doping is where the Fermi level would lie over 0.5 eV beyond the gap, which wasn't calculated."]}, "run_times": {"this_property": ["r²SCAN+SOC single point with band energies, 3 runs (18 atoms, 48 k-points): from 39 s (bands at 91 k-points) to 80 s (bands at 202 k-points) on 16 vCPUs (Intel Xeon), summing to 3.1 min.", "r²SCAN+SOC single point with band energies, 4 runs (18 atoms, 48 k-points): from 83 s to 1.8 min (both of those: bands at 193 k-points) on 16 vCPUs (Intel Xeon), summing to 6.1 min.", "BoltzTraP2, band interpolation and Boltzmann transport, 3 runs (18 atoms, 12 bands): from 28 s (665 irreducible k-points) to 33 s (1,106 irreducible k-points) on 4 vCPUs (Intel Xeon), summing to 92 s.", "BoltzTraP2, band interpolation and search for valleys (18 atoms, 12 bands, 341 irreducible k-points): 3 s on 4 vCPUs (AMD EPYC).", "Together these used 2.6 vCPU-hours."]}}